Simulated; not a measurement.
{"formula": "C16H13N3O5", "space_group": "P2_1", "property": "orbital make-up of the electronic states", "method": {"name": "r²SCAN+rVV10, with Löwdin's projections of the states", "program": "our DFT code", "known_error": "In our tests on 61 crystals, our DFT code and VASP agreed within 0.05 eV on a centre and 1 point on a share nine times in ten, but another choice of orbitals often changes a share by 10 to 60% of itself, and typically moves a centre by 0.1 eV, or by 0.3 for an early metal's d and 0.7 for a metal's p."}, "notes": ["Our DFT code projects the states on free atoms' orbitals, made orthogonal by Löwdin's method, and our own script averages over energy, so counts and shares are approximate.", "A shell's centre is the mean energy of the middle 80% of its filled states, over all its element's atoms, and its marks are the means around their 10% and 90% points. Its count includes its share of the bonds, so a formally empty shell has one too.", "What a shell has below the lowest energy that is counted, as in the 2s bands of N, O and F, is left out, so its count can be short.", "Energies are from the valence-band top, and states are counted down to −12 eV. A shell may have gaps between its marks, so its centre is a mean and needn't be a level. Weight in a distant band can pull a mark far out, and the centre too.", "The shares of the highest filled and the lowest empty state are means over any states that are degenerate with them. Those within 0.3 eV can differ, since a flatter band nearby can outweigh that state.", "The rest of the states lies in shells that aren't named, such as most elements' outer s, or in no orbital, as between the atoms.", "The remaining notes are on the crystal's structure and ground state.", "In a crystal of molecules, the gap in r²SCAN+rVV10 was typically 35 to 45% narrower than by G₀W₀ in our tests."], "values": {"filled_shells": {"C 2p": {"electrons_per_atom": 2.7, "centre_eV": -4.49, "lower_mark_eV": -9.0, "upper_mark_eV": -0.8}, "H 1s": {"electrons_per_atom": 0.7, "centre_eV": -5.35, "lower_mark_eV": -9.2, "upper_mark_eV": -2.2}, "O 2p": {"electrons_per_atom": 4.4, "centre_eV": -3.48, "lower_mark_eV": -8.2, "upper_mark_eV": -1.1}, "N 2p": {"electrons_per_atom": 2.2, "centre_eV": -7.13, "lower_mark_eV": -9.0, "upper_mark_eV": -2.6}}, "shares_within_0.3_eV_of_the_valence_band_top_percent": {"C 2p": 88, "H 1s": 4, "N 2p": 4, "O 2p": 3, "the rest": 1}, "shares_within_0.3_eV_of_the_conduction_band_bottom_percent": {"O 2p": 37, "C 2p": 33, "N 2p": 26, "the rest": 3}, "shares_of_the_highest_filled_state_percent": {"C 2p": 85, "N 2p": 7, "H 1s": 4, "O 2p": 4, "the rest": 1}, "shares_of_the_lowest_empty_state_percent": {"C 2p": 36, "O 2p": 35, "N 2p": 25, "H 1s": 1, "the rest": 3}}, "structure": {"cell": {"a": 7.067, "b": 9.24, "c": 10.777, "beta": 91.15}, "sites": [["C", "2a", 0.0401, 0, 0.363], ["C", "2a", 0.0561, 0.6272, 0.6995], ["C", "2a", 0.0732, 0.6381, 0.8286], ["C", "2a", 0.1311, 0.7385, 0.628], ["C", "2a", 0.1627, 0.756, 0.8845], ["C", "2a", 0.2214, 0.8566, 0.6835], ["C", "2a", 0.2329, 0.9575, 0.3124], ["C", "2a", 0.2377, 0.8659, 0.8119], ["C", "2a", 0.2375, 0.4294, 0.191], ["C", "2a", 0.2646, 0.4109, 0.0644], ["C", "2a", 0.2872, 0.3223, 0.274], ["C", "2a", 0.34, 0.2836, 0.0247], ["C", "2a", 0.3815, 0.1631, 0.1064], ["C", "2a", 0.3904, 0.0733, 0.3222], ["C", "2a", 0.4155, 0.1272, 0.4477], ["C", "2a", 0.4269, 0.1691, 0.5533], ["H", "2a", 0.0127, 0.5539, 0.8859], ["H", "2a", 0.0509, 0.4044, 0.6474], ["H", "2a", 0.0526, 0.022, 0.4624], ["H", "2a", 0.1184, 0.7318, 0.5277], ["H", "2a", 0.1741, 0.7621, 0.9849], ["H", "2a", 0.2214, 0.9228, 0.2159], ["H", "2a", 0.2343, 0.497, -0.0005], ["H", "2a", 0.2721, 0.3362, 0.373], ["H", "2a", 0.2854, 0.8637, 0.3645], ["H", "2a", 0.2785, 0.9414, 0.6258], ["H", "2a", 0.3081, 0.9572, 0.856], ["H", "2a", 0.438, 0.203, 0.6481], ["H", "2a", 0.4779, 0.5245, 0.7096], ["O", "2a", 0.0749, 0.6405, 0.1605], ["O", "2a", 0.1553, 0.581, 0.3492], ["O", "2a", 0.283, 0.3424, 0.8208], ["O", "2a", 0.4301, 0.0417, 0.0769], ["O", "2a", 0.4931, 0.6889, 0.1375], ["N", "2a", 0.151, 0.5596, 0.2367], ["N", "2a", 0.353, 0.1959, 0.234], ["N", "2a", 0.3783, 0.2699, 0.8939]], "relaxed_in": "r²SCAN+rVV10", "starting_structure": "a measured one from the Crystallography Open Database"}, "ground_state": {"method": "r²SCAN+rVV10", "program": "our DFT code", "energy_above_hull_meV_per_atom": 459, "magnetic_order": "none"}, "notes_on_the_results": {"notes": ["The remaining notes are on the crystal's structure and ground state.", "Its volume ends 5% smaller than in the measured structure from which it began. The calculation leaves out thermal and zero-point expansion."]}, "run_times": {"this_property": ["Our DFT code, r²SCAN+rVV10 single point with density of states (74 atoms, 36 k-points, 288-point k-mesh for the density of states): 3.2 min on 16 vCPUs (AMD EPYC)."]}}